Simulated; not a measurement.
{"formula": "Sr2Rh4CuSn3", "space_group": "P-4m2", "property": "orbital make-up of the electronic states", "method": {"name": "r²SCAN, with Löwdin's projections of the states", "program": "our DFT code", "known_error": "In our tests on 61 crystals, our DFT code and VASP agreed within 0.05 eV on a centre and 1 point on a share nine times in ten, but another choice of orbitals often changes a share by 10 to 60% of itself, and typically moves a centre by 0.1 eV, or by 0.3 for an early metal's d and 0.7 for a metal's p."}, "notes": ["Our DFT code projects the states on free atoms' orbitals, made orthogonal by Löwdin's method, and our own script averages over energy, so counts and shares are approximate.", "A shell's centre is the mean energy of the middle 80% of its filled states, over all its element's atoms, and its marks are the means around their 10% and 90% points. Its count includes its share of the bonds, so a formally empty shell has one too.", "Energies are from the Fermi level, and states are counted down to −12 eV, or −17 for Sn 5s and Sn 5p. A shell may have gaps between its marks, so its centre is a mean and needn't be a level. Weight in a distant band can pull a mark far out, and the centre too.", "Densities of states are of both spins, and are converged to about 5%, except beside narrow peaks and in dips. Those at the Fermi level are averaged over about 0.1 eV, so beside a steep edge they take in its tail.", "The rest of the states lies in shells that aren't named, such as most elements' outer s, or in no orbital, as between the atoms. Most metals' empty p shells aren't projected on, so their neighbours' counts and shares take in part of that weight.", "The empty d shell of Sr is projected on for the shares, and not for the counts.", "The d shell of Sr is wide enough to take in part of the neighbours' states, so its weight at the Fermi level can be too high.", "These states are calculated without spin–orbit coupling, which would split Sn 5p."], "structure": {"cell": {"a": 4.437, "c": 10.742}, "sites": [["Sr", "2g", 0, 0.5, 0.2556], ["Rh", "1a", 0, 0, 0], ["Rh", "1b", 0.5, 0.5, 0], ["Rh", "2g", 0, 0.5, 0.6263], ["Cu", "1c", 0.5, 0.5, 0.5], ["Sn", "1d", 0, 0, 0.5], ["Sn", "2g", 0, 0.5, 0.8709]], "relaxed_in": "r²SCAN", "starting_structure": "a calculated one from the Alexandria database"}, "values": {"filled_shells": {"Rh 4d": {"electrons_per_atom": 8.6, "centre_eV": -2.23, "lower_mark_eV": -3.8, "upper_mark_eV": -1.0}, "Cu 3d": {"electrons_per_atom": 9.8, "centre_eV": -2.4, "lower_mark_eV": -3.3, "upper_mark_eV": -1.1}, "Sn 5s": {"electrons_per_atom": 1.5, "centre_eV": -7.89, "lower_mark_eV": -8.7, "upper_mark_eV": -4.0}, "Sn 5p": {"electrons_per_atom": 2.8, "centre_eV": -3.05, "lower_mark_eV": -4.5, "upper_mark_eV": -0.7}}, "states_at_the_fermi_level_per_eV_per_atom": 0.42, "mean_states_per_eV_per_atom_in_ranges_from_the_fermi_level": {"−1.5 to 0 eV": 0.91, "−0.3 to 0 eV": 0.39, "0 to 0.3 eV": 0.45, "0 to 1.5 eV": 0.51}, "shares_at_the_fermi_level_percent": {"Rh 4d": 39, "Sn 5p": 27, "Sr 4d": 16, "Cu 3d": 4, "Sn 5s": 3, "the rest": 10}, "states_at_the_fermi_level_per_eV_per_atom_of_its_element": {"Sr 4d": 0.33, "Rh 4d": 0.41, "Cu 3d": 0.19, "Sn 5s": 0.048, "Sn 5p": 0.37}}, "ground_state": {"method": "r²SCAN", "program": "our DFT code", "energy_above_hull_meV_per_atom": 23, "magnetic_order": "none"}, "notes_on_the_results": {"notes": ["Within 1.5 eV of the Fermi level the density of states, per eV and atom and averaged over about 0.1 eV, is highest (1.93) at −1.45 eV. Within 1.5 eV of the Fermi level it is lowest (0.39) at −0.20 eV."]}, "run_times": {"this_property": ["Our DFT code, r²SCAN single point with density of states, 2 runs (10 atoms, 256 k-points, 1,350-point k-mesh for the density of states): 43 to 47 s each on 16 vCPUs (AMD EPYC).", "Of these, the runs added for the analysis of the shells (methods run: r²SCAN) used 11 vCPU-minutes.", "Of these, the runs added for the analysis of the Fermi level (methods run: r²SCAN) used 13 vCPU-minutes.", "A calculation may also rest on runs that weren't added for it."]}}